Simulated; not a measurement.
{"material": "amorphous SiO₂/largely crystalline HfO₂ with an oxide layer of 75% Lu and 25% Be", "family": "dipole layers between amorphous silica and largely crystalline hafnia", "design": {"dopant": "Lu", "codopant": "Be", "share": 25}, "added_cations_1e14_per_cm2": {"Be": 1.81, "Lu": 5.44}, "method": "Learned potentials made this structure. NEP89 quenched the two films, and PET-MAD relaxed them, and then, with every mass set to 25 u, melted the middle of the stack at 5000 K, held it at 3200 K for 4.5 ps, cooled it to 1400 K in 9 ps and then to 100 K, and relaxed it. r²SCAN at 500 eV (PAW, Γ point, dipole correction) then relaxed it for up to 12 steps, towards 0.12 eV/Å. Atoms tagged 0 stayed where the potentials put them, and those tagged 2 moved as one body. The undoped stacks' and crystalline oxides' values were calculated beforehand in the DFT code, with the same PAW files. A threshold shift is the vacuum step of a blank, which is the same stack with a layer of HfO₂, less this stack's.", "check_against_measurements": "This method missed its check: for six elements, differences between mean shifts were 0.32 V off, where 0.25 was allowed and predicting no change gives 0.44. That supports a large change's direction, and not its size. The other quantities are unchecked. No measured shift was compared for Be. No measured shift was compared for Lu.", "limits": "There is no silicon channel, gate metal or fixed charge, and the layer was put at the interface by hand. The potentials have no explicit long-range electrostatics. PET-MAD's energies favour large dipoles more than r²SCAN's do, so it probably exaggerates differences between layers. The slab's free faces can set its gap. The melt's height is fixed by an assumed volume for each oxide, which the added thickness mostly repeats.", "note": "This is one small glass. Its step scatters from glass to glass by 0.6 to 1.2 V, depending on the layer, so only the mean of many is a prediction. A state's shares are as the DFT code divides it among the atoms, and another division would give other shares.", "zero_of_the_shifts": "The blank only adds HfO₂ to HfO₂, which should shift nothing, yet its vacuum step lies 0.26 ± 0.05 V from that of the stack with no layer, for an unknown cause. So the zero of these shifts is unsure by about that much, and those from the blank were mostly more negative than the measured ones. This layer's mean shift is negative from the blank and positive from the stack with no layer, so the calculation doesn't show which way it moves a threshold.", "threshold_shift_of_all_cells_V": {"mean": -0.246, "standard_error": 0.077, "cells": 128, "mean_from_the_stack_with_no_layer": 0.019}, "r2SCAN": {"vacuum_step_hafnia_less_silica_eV": -0.967, "slab_gap_eV": 4.302, "highest_filled_state_shares": {"Si": 0.0, "O": 0.96, "Hf": 0.04, "Lu": 0.0, "Be": 0.0}, "lowest_empty_state_shares": {"Si": 0.0, "O": 0.39, "Hf": 0.61, "Lu": 0.0, "Be": 0.0}, "threshold_shift_V": -0.577, "largest_force_left_eV_per_angstrom": 0.117, "dopants": {"Be": {"effective_coordination_number": 3.08, "oxygen_bond_angstrom": 1.567, "share_of_its_oxygens_on_Si": 0.86, "share_of_its_oxygens_on_Hf": 0.29}, "Lu": {"effective_coordination_number": 5.19, "oxygen_bond_angstrom": 2.211, "share_of_its_oxygens_on_Si": 0.5, "share_of_its_oxygens_on_Hf": 0.54}}, "Si_O_Si_bridges": 40, "oxygens_on_one_Si": 16, "O_O_bonds": 0}, "structure_from_the_learned_potentials": {"cell_angstrom": [10.5, 10.5, 29.0], "elements": "Si O Si Si Si O O O O Si O O Si O O O O O Si O O Si O O Si Si O Si O Si O O O O Si O O Si O Si O O O Si Si O Si Si Si O Si O O O Si O O O O O O O O Si O O O O O Si O O Hf O Hf O O O O O O Hf O O O Hf Hf O Hf O O Hf Hf Hf O O Hf O Hf O O Hf Hf Hf O Hf O O O Hf O O Hf Hf Hf O O O O O O Hf O O Hf O O O O O O O O O O Hf O O Hf Hf O O O O O Lu O Lu O Lu O O O O O Lu O O Be O Be Lu Lu", "tags": "0000100111000100000111001101100111011011100001101100001110011011110010002212121222122121222221112111211221222211221221211221112222211111121111111111111111111111111", "positions_angstrom": [[8.664, 9.329, 6.494], [10.185, 8.838, 6.433], [7.684, 6.596, 6.347], [7.259, 2.282, 8.773], [2.65, 1.777, 13.534], [2.057, 10.131, 6.415], [5.978, 1.662, 7.979], [1.955, 6.115, 11.833], [3.192, 8.219, 12.827], [2.874, 2.407, 9.324], [9.453, 3.037, 5.5], [3.985, 9.291, 7.89], [4.941, 5.082, 6.52], [9.891, 10.048, 10.036], [10.035, 4.465, 7.749], [1.264, 8.725, 8.478], [8.048, 9.364, 8.014], [1.68, 3.224, 8.546], [7.469, 8.053, 8.813], [3.17, 0.432, 12.746], [3.72, 7.448, 10.212], [3.085, 0.086, 11.133], [6.226, 5.941, 6.004], [8.746, 0.332, 5.883], [5.355, 4.457, 9.466], [3.38, 6.977, 11.773], [8.416, 2.32, 7.657], [8.35, 10.125, 10.554], [4.162, 3.345, 9.605], [5.539, 1.998, 6.433], [4.389, 0.881, 6.163], [9.898, 5.754, 12.481], [0.143, 7.586, 10.606], [7.625, 1.071, 9.903], [3.386, 0.126, 7.204], [2.649, 1.629, 10.718], [0.398, 4.992, 10.139], [2.026, 5.938, 6.367], [7.985, 10.379, 12.097], [2.748, 8.226, 14.435], [6.813, 3.621, 9.481], [6.88, 1.986, 5.51], [7.811, 8.13, 5.745], [4.512, 8.522, 9.191], [0.859, 4.606, 8.663], [7.712, 7.844, 14.433], [10.219, 2.354, 13.084], [1.22, 8.806, 6.857], [0.383, 6.128, 11.302], [5.619, 5.546, 10.553], [9.922, 4.499, 6.12], [8.8, 5.603, 5.725], [1.813, 5.718, 7.968], [5.887, 7.891, 8.672], [7.668, 6.358, 14.989], [6.9, 1.576, 14.028], [4.278, 4.768, 15.35], [4.932, 5.23, 8.123], [3.539, 5.602, 5.902], [1.803, 9.632, 10.868], [10.073, 0.924, 13.873], [0.9, 5.006, 5.604], [4.367, 9.864, 10.349], [0.642, 8.993, 9.971], [7.757, 8.596, 10.302], [7.348, 5.112, 13.984], [4.967, 3.49, 6.209], [1.839, 7.519, 6.114], [9.298, 5.809, 15.186], [8.409, 1.913, 6.086], [7.998, 6.759, 7.961], [3.024, 1.074, 8.448], [6.496, 5.446, 21.974], [7.608, 3.696, 21.684], [8.282, 9.227, 17.472], [10.329, 0.193, 21.486], [7.9, 0.544, 18.387], [7.939, 1.947, 23.498], [4.078, 9.973, 18.096], [5.13, 1.943, 23.45], [10.328, 3.689, 21.482], [3.832, 0.193, 23.073], [1.25, 5.481, 19.88], [2.36, 0.192, 21.681], [7.61, 0.198, 21.684], [5.104, 8.779, 17.031], [1.244, 1.943, 21.963], [3.405, 4.497, 18.194], [1.246, 8.943, 21.966], [2.688, 8.944, 23.496], [2.687, 1.946, 23.489], [9.084, 3.693, 23.071], [1.246, 5.442, 21.964], [7.46, 2.457, 18.114], [6.34, 2.246, 19.771], [8.46, 4.285, 17.56], [6.497, 8.947, 21.972], [1.225, 7.131, 17.491], [7.647, 6.233, 18.331], [5.952, 5.211, 19.053], [5.08, 0.196, 21.49], [2.285, 7.026, 18.994], [10.073, 4.281, 19.451], [9.083, 0.195, 23.073], [7.941, 5.444, 23.5], [9.963, 3.856, 16.097], [10.382, 1.944, 23.442], [5.13, 5.445, 23.449], [2.358, 7.193, 21.682], [6.494, 1.946, 21.973], [1.927, 8.872, 19.788], [9.636, 1.914, 16.385], [3.833, 7.192, 23.074], [3.83, 3.693, 23.073], [2.52, 0.232, 19.054], [10.327, 7.192, 21.482], [5.13, 8.943, 23.446], [9.966, 9.598, 18.581], [2.687, 5.443, 23.495], [9.602, 3.557, 14.046], [3.468, 2.014, 18.992], [9.086, 7.194, 23.074], [7.94, 8.95, 23.5], [0.585, 3.758, 17.835], [4.763, 3.428, 19.398], [6.703, 9.768, 16.207], [5.079, 7.194, 21.489], [10.382, 5.441, 23.439], [5.079, 3.693, 21.49], [2.359, 3.695, 21.678], [10.382, 8.938, 23.442], [1.385, 4.053, 15.5], [8.98, 7.314, 17.291], [9.467, 9.527, 15.778], [4.078, 7.096, 17.854], [9.704, 0.692, 19.591], [8.958, 2.577, 19.492], [7.608, 7.197, 21.689], [0.491, 0.426, 15.653], [4.846, 5.357, 17.107], [1.54, 0.743, 17.422], [6.735, 8.131, 18.371], [4.268, 5.864, 12.592], [8.757, 5.668, 19.812], [5.988, 3.641, 12.298], [5.784, 3.388, 14.342], [6.668, 6.156, 16.331], [0.151, 7.505, 15.794], [0.992, 1.599, 19.867], [2.613, 4.84, 13.939], [9.33, 2.468, 11.776], [1.345, 2.627, 12.912], [4.056, 8.494, 15.351], [3.768, 2.92, 13.635], [5.702, 3.25, 17.352], [7.327, 2.042, 11.985], [1.482, 9.186, 14.922], [2.012, 6.78, 14.682], [5.45, 5.039, 11.95], [2.212, 1.418, 15.062], [9.09, 5.018, 13.591], [7.84, 10.07, 14.293], [2.342, 2.879, 17.095]]}, "structure_after_r2SCAN": {"cell_angstrom": [10.5, 10.5, 29.0], "elements": "Si O Si Si Si O O O O Si O O Si O O O O O Si O O Si O O Si Si O Si O Si O O O O Si O O Si O Si O O O Si Si O Si Si Si O Si O O O Si O O O O O O O O Si O O O O O Si O O Hf O Hf O O O O O O Hf O O O Hf Hf O Hf O O Hf Hf Hf O O Hf O Hf O O Hf Hf Hf O Hf O O O Hf O O Hf Hf Hf O O O O O O Hf O O Hf O O O O O O O O O O Hf O O Hf Hf O O O O O Lu O Lu O Lu O O O O O Lu O O Be O Be Lu Lu", "tags": "0000100111000100000111001101100111011011100001101100001110011011110010002212121222122121222221112111211221222211221221211221112222211111121111111111111111111111111", "positions_angstrom": [[8.664, 9.329, 6.494], [10.185, 8.838, 6.433], [7.684, 6.596, 6.347], [7.259, 2.282, 8.773], [3.062, 1.92, 13.505], [2.057, 10.131, 6.415], [5.978, 1.662, 7.979], [2.164, 6.172, 11.895], [3.47, 8.353, 12.8], [2.87, 2.411, 9.321], [9.453, 3.037, 5.5], [3.985, 9.291, 7.89], [4.941, 5.082, 6.52], [9.959, 10.042, 9.994], [10.035, 4.465, 7.749], [1.264, 8.725, 8.478], [8.048, 9.364, 8.014], [1.68, 3.224, 8.546], [7.469, 8.053, 8.813], [3.464, 0.548, 12.69], [3.757, 7.459, 10.206], [3.182, 0.121, 11.123], [6.226, 5.941, 6.004], [8.746, 0.332, 5.883], [5.36, 4.452, 9.454], [3.57, 7.061, 11.801], [8.416, 2.32, 7.657], [8.436, 10.14, 10.542], [4.174, 3.34, 9.609], [5.539, 1.998, 6.433], [4.389, 0.881, 6.163], [10.115, 5.813, 12.509], [0.293, 7.612, 10.657], [7.708, 1.114, 9.913], [3.386, 0.126, 7.204], [2.657, 1.637, 10.709], [0.528, 5.032, 10.162], [2.026, 5.938, 6.367], [8.224, 10.477, 12.092], [3.218, 8.391, 14.456], [6.828, 3.633, 9.458], [6.88, 1.986, 5.51], [7.811, 8.13, 5.745], [4.512, 8.522, 9.191], [0.859, 4.606, 8.663], [8.297, 8.046, 14.403], [10.623, 2.498, 13.157], [1.22, 8.806, 6.857], [0.593, 6.163, 11.333], [5.651, 5.567, 10.502], [9.922, 4.499, 6.12], [8.8, 5.603, 5.725], [1.813, 5.718, 7.968], [5.887, 7.891, 8.672], [8.196, 6.592, 15.025], [7.381, 1.784, 14.02], [4.694, 4.832, 15.443], [4.932, 5.23, 8.123], [3.539, 5.602, 5.902], [1.882, 9.672, 10.899], [10.502, 1.088, 13.986], [0.9, 5.006, 5.604], [4.423, 9.875, 10.31], [0.731, 9.016, 9.992], [7.78, 8.633, 10.298], [7.808, 5.278, 14.129], [4.967, 3.49, 6.209], [1.839, 7.519, 6.114], [9.799, 6.009, 15.254], [8.409, 1.913, 6.086], [7.998, 6.759, 7.961], [3.024, 1.074, 8.448], [7.255, 5.808, 21.964], [8.367, 4.059, 21.674], [8.848, 9.523, 17.539], [11.088, 0.556, 21.476], [8.539, 0.804, 18.489], [8.698, 2.309, 23.488], [4.652, 10.219, 17.93], [5.889, 2.306, 23.44], [11.087, 4.051, 21.472], [4.591, 0.556, 23.063], [1.909, 5.834, 19.871], [3.119, 0.555, 21.671], [8.369, 0.561, 21.674], [5.69, 8.982, 16.942], [2.003, 2.306, 21.953], [4.025, 4.75, 18.258], [2.005, 9.306, 21.956], [3.447, 9.307, 23.486], [3.446, 2.308, 23.479], [9.843, 4.056, 23.061], [2.005, 5.804, 21.954], [8.158, 2.719, 18.115], [7.069, 2.598, 19.788], [9.042, 4.612, 17.606], [7.256, 9.31, 21.962], [1.817, 7.485, 17.498], [8.218, 6.53, 18.366], [6.518, 5.527, 19.027], [5.839, 0.559, 21.48], [2.907, 7.374, 18.973], [10.7, 4.649, 19.494], [9.842, 0.558, 23.063], [8.7, 5.807, 23.49], [10.481, 4.096, 16.15], [11.141, 2.307, 23.432], [5.89, 5.807, 23.439], [3.117, 7.556, 21.672], [7.253, 2.309, 21.963], [2.605, 9.225, 19.793], [10.114, 2.163, 16.541], [4.592, 7.555, 23.064], [4.589, 4.056, 23.063], [3.229, 0.548, 19.032], [11.086, 7.555, 21.472], [5.889, 9.306, 23.436], [10.622, 9.901, 18.532], [3.446, 5.806, 23.485], [10.019, 3.689, 14.13], [4.236, 2.264, 18.968], [9.845, 7.556, 23.064], [8.699, 9.312, 23.49], [1.164, 4.119, 17.851], [5.46, 3.727, 19.423], [7.297, 10.001, 16.2], [5.838, 7.556, 21.479], [11.141, 5.804, 23.429], [5.838, 4.056, 21.48], [3.118, 4.058, 21.668], [11.141, 9.301, 23.432], [1.868, 4.163, 15.505], [9.555, 7.594, 17.346], [10.008, 9.747, 15.814], [4.666, 7.346, 17.811], [10.466, 1.013, 19.548], [9.678, 2.88, 19.488], [8.367, 7.56, 21.679], [1.027, 0.637, 15.77], [5.419, 5.586, 17.101], [2.118, 1.087, 17.475], [7.307, 8.43, 18.404], [4.554, 6.017, 12.614], [9.321, 5.98, 19.867], [6.446, 3.888, 12.352], [6.237, 3.553, 14.388], [7.175, 6.518, 16.354], [0.636, 7.748, 15.828], [1.749, 1.955, 19.866], [3.038, 4.964, 13.971], [9.735, 2.552, 11.84], [1.742, 2.8, 12.954], [4.6, 8.663, 15.261], [4.214, 3.037, 13.572], [6.387, 3.546, 17.352], [7.711, 2.211, 11.967], [1.996, 9.381, 14.988], [2.505, 6.937, 14.744], [5.706, 5.163, 11.936], [2.681, 1.552, 15.034], [9.43, 5.095, 13.66], [8.41, 10.284, 14.305], [2.926, 3.213, 17.156]]}, "run_times": ["melt and quench of 2 cells with the learned potential PET-MAD, 64 runs (163 atoms): 2,660 to 5,688 s each on 4 vCPUs (AMD EPYC, Intel Xeon).", "r²SCAN relaxation, 128 runs (163 atoms): 134 to 571 s each on 16 vCPUs (AMD EPYC, Intel Xeon).", "HSE06 single point, 4 runs (163 atoms): 427 to 854 s each on 16 vCPUs (AMD EPYC, Intel Xeon)."]}